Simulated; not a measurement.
{"formula": "CaBi2O4", "space_group": "R-3m", "property": "surface energy and band edges", "of": {"face": "(0 0 0 1)", "termination": "Bi, with O at 0.11 Å beneath it as cut"}, "method": {"name": "r²SCAN+rVV10 on a slab, with HSE06 for the band edges that are marked so", "program": "dft", "known_error": "In our tests on ten faces, ionisation energies were on average 0.4 eV off in HSE06 and 0.8 in r²SCAN, and up to 1.1 and 1.7 too low (MgO), and seven faces' affinities 0.3 and 0.4 eV off on average, and up to 0.9 and 1.2; the surface energy is untested."}, "notes": ["Layers, chains or molecules can stay where the learned potential left them, with forces under the limit, so the outer atoms' moves are unsure.", "The cut breaks no bond between nearest neighbours.", "The slab is bare and stoichiometric. A learned potential (PET-OMat) chose its cut and starting positions, from which r²SCAN+rVV10 relaxed it, with its middle held. A reconstruction may have been missed.", "The remaining notes are on the crystal's structure and ground state.", "Without spin–orbit coupling, a wide gap in r²SCAN+rVV10 of an oxide of Bi is typically within about 10% of the measured edge of absorption."], "structure": {"cell": {"a": 3.912, "c": 28.759}, "sites": [["Ca", "3a", 0, 0, 0], ["Bi", "6c", 0, 0, 0.2301], ["O", "6c", 0, 0, 0.0994], ["O", "6c", 0, 0, 0.2997]], "relaxed_in": "r²SCAN+rVV10", "starting_structure": "a calculated one from the Alexandria database", "slab": {"atoms": 21, "thickness_A": 28.8, "surface_cell": {"a": 3.91, "b": 3.91, "gamma": 120.0}}}, "values": {"surface_energy_J_per_m2": 0.14, "cleavage_energy_meV_per_A2": 18.0, "ionisation_energy_eV": 4.7, "electron_affinity_eV": 2.15, "ionisation_energy_hse06_eV": 5.01, "electron_affinity_hse06_eV": 1.8, "gap_at_face_eV": 2.55, "tensile_surface_stress_averaged_over_directions_N_per_m": 0.1, "outer_atoms_move_out_from_slab_middle_A": {"Bi": 0.0}}, "ground_state": {"method": "r²SCAN+rVV10", "program": "dft", "energy_above_hull_meV_per_atom": 99, "magnetic_order": "none"}, "notes_on_the_results": {"notes": ["The values leave out spin–orbit coupling, which takes the crystal's gap from 2.55 to 2.51 eV, and can move both band edges.", "The remaining notes are on the crystal's structure and ground state.", "The crystal lies 99 meV per atom above another structure of this formula, one from the Materials Project in space group C2/c."]}, "run_times": {"this_property": ["The learned potential PET-OMat, first guess at the structure, which DFT may not use (7 atoms): 8 s on 4 vCPUs (AMD EPYC).", "The learned potential PET-OMat, screening and relaxations of candidate slabs (at most 128 atoms, 13 faces): 2.6 min on 16 vCPUs (AMD EPYC).", "r²SCAN+rVV10 relaxation in a fixed cell (14 atoms, 25 k-points, cell with vacuum, 4 steps): 14 s on 4 vCPUs (Intel Xeon).", "r²SCAN+rVV10 relaxation in a fixed cell (21 atoms, 25 k-points, cell with vacuum, 2 steps): 8 s on 16 vCPUs (Intel Xeon).", "r²SCAN+rVV10 single point, 4 runs: from 7 s (14 atoms, 16 k-points, cell with vacuum) to 15 s (21 atoms, 36 k-points, cell with vacuum) on 4 vCPUs (Intel Xeon), summing to 41 s.", "r²SCAN+rVV10 single point with band energies (21 atoms, 36 k-points, bands at 16 k-points, cell with vacuum): 7 s on 16 vCPUs (AMD EPYC).", "r²SCAN+rVV10 single point with band energies, 2 runs (7 atoms, bands at 1 k-point): 6 s (100 k-points) and 6 s (64 k-points) on 4 vCPUs (Intel Xeon).", "HSE06 single point with band energies (7 atoms, 100 k-points, bands at 4 k-points): 15 s on 16 vCPUs (AMD EPYC).", "HSE06 single point (14 atoms, 16 k-points, cell with vacuum): 17 s on 16 vCPUs (AMD EPYC).", "Together these used 59 vCPU-minutes."]}}